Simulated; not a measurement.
{"formula": "YTi2Pd9", "space_group": "P4/mmm", "property": "relaxed structure and formation energy", "method": {"name": "r²SCAN", "program": "dft", "known_error": "On alloys and other crystals with few anions or none in our tests, it missed measured formation enthalpies by 0.05 eV per atom and volumes by 1.5% on average. Its competing phases and elements may have used any of our builds. Put on one zero, their energies agreed within 0.13 meV per atom in nine of ten, but about one magnetic run in fifty ended in another state."}, "notes": ["A learned potential took the relaxation's first steps, and DFT finished it. No distortion of lower symmetry was looked for, except any that an order of spins or orbitals brings, so the crystal may be unstable against one.", "The hull is built from a list of measured and predicted phases of these elements, in the same method. Most of those were relaxed by a learned potential and then loosely by DFT, which in a few left the potential's cell as it was.", "In our tests the cohesive energies of 22 transition metals missed by 0.4 eV per atom on average, and a compound carries its elements' errors in proportion.", "The states at the Fermi level are averaged over about 0.1 eV.", "A label such as Pd1 counts that element's sites, in the structure's order.", "The formation energy is relative to hcp Y (ferromagnetic in r²SCAN, unlike the real metal; the moments lower that metal by about 40 meV per Y atom), ω-Ti (lower in r²SCAN than its usual form) and fcc Pd (ferromagnetic in r²SCAN, unlike the real metal; the moments lower that metal by about 10 meV per Pd atom).", "Our list of phases has no other structure of this formula, so none was compared."], "structure": {"cell": {"a": 3.966, "c": 11.852}, "sites": [["Y", "1a", 0, 0, 0], ["Ti", "2g", 0, 0, 0.3362], ["Pd", "1c", 0.5, 0.5, 0], ["Pd", "2e", 0, 0.5, 0.5], ["Pd", "2h", 0.5, 0.5, 0.3401], ["Pd", "4i", 0, 0.5, 0.1814]], "relaxed_in": "r²SCAN", "before_relaxation": {"source": "a calculated one from the Alexandria database", "space_group": "P4/mmm", "cell": {"a": 3.998, "c": 11.967}, "sites": [["Y", "1a", 0, 0, 0], ["Ti", "2g", 0, 0, 0.336], ["Pd", "1c", 0.5, 0.5, 0], ["Pd", "2e", 0, 0.5, 0.5], ["Pd", "2h", 0.5, 0.5, 0.3401], ["Pd", "4i", 0, 0.5, 0.1813]]}}, "values": {"formation_energy_eV_per_atom": -0.736, "energy_above_hull_meV_per_atom": 0, "cohesive_energy_eV_per_atom": 4.94, "band_gap_eV": 0.0, "states_at_fermi_level_per_eV_per_atom": 0.14, "unenhanced_sommerfeld_coefficient_mJ_per_K2_per_mol_of_atoms": 0.34, "density_g_per_cm3": 10.18, "volume_Å3_per_atom": 15.53, "magnetic_order": "none", "dimensions_of_bonding": 3, "is_polar": false, "nearest_neighbours_Å": {"Ti–Pd": 2.7, "Pd–Pd": 2.73, "Y–Pd": 2.8}, "neighbours": {"Y": "12 Pd (4 at 2.80 and 8 at 2.92 Å) [cuboctahedron]", "Ti": "12 Pd (4 at 2.70, 4 at 2.78 and 4 at 2.80 Å) [cuboctahedron]", "Pd1": "4 Y at 2.80 Å and 8 Pd at 2.92 Å [cuboctahedron]", "Pd2": "8 Pd (4 at 2.74 and 4 at 2.80 Å) and 4 Ti at 2.78 Å [cuboctahedron]", "Pd3": "8 Pd (4 at 2.73 and 4 at 2.74 Å) and 4 Ti at 2.80 Å [cuboctahedron]", "Pd4": "2 Ti at 2.70 Å, 8 Pd (2 at 2.73, 4 at 2.80 and 2 at 2.92 Å) and 2 Y at 2.92 Å [cuboctahedron]"}, "shortest_distances_of_other_pairs_Å": {"Ti–Ti": 3.88, "Y–Y": 3.97, "Y–Ti": 3.98}, "lowest_mixture_of_other_formulas": [{"formula": "YTiPd6", "space_group": "P4/mmm", "share_of_atoms": 0.667, "formation_energy_eV_per_atom": -0.772, "structure_is_from": "Alexandria"}, {"formula": "TiPd3", "space_group": "P6_3/mmc", "share_of_atoms": 0.333, "formation_energy_eV_per_atom": -0.658, "structure_is_from": "the Materials Project"}], "energy_above_that_mixture_meV_per_atom": -2}, "notes_on_the_results": {"notes": ["The relaxed crystal is itself among the listed phases, one from Alexandria.", "No lower state came from starting with parallel spins."]}, "run_times": {"relaxation_and_ground_state": ["The learned potential PET-MAD, first guess at the structure, which DFT may not use (12 atoms): 11 s on 4 vCPUs (AMD EPYC).", "r²SCAN single point, 5 runs (12 atoms): from 10 s (243 k-points, light settings) to 28 s (486 k-points) on 4 vCPUs (AMD EPYC), summing to 90 s.", "r²SCAN relaxation (12 atoms, 196 k-points, 4 steps): 7 s on 16 vCPUs (AMD EPYC).", "r²SCAN single point with band energies (12 atoms, 256 k-points, bands at 126 k-points): 11 s on 16 vCPUs (AMD EPYC).", "Together these used 12 vCPU-minutes."]}}